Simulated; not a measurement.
{"formula": "Cs2InAs", "space_group": "Amm2", "property": "Bader charges", "method": {"name": "r²SCAN+rVV10, with Bader's analysis of the density", "program": "our DFT code", "known_error": "In our tests on over 100 crystals, our DFT code's and VASP's mean charges of an element differed by 0.01 e in the median, and by about 0.3 e at most, in perchlorates, where our DFT code's match a calculation with all the electrons."}, "notes": ["A Bader charge is not an oxidation state: in a salt it's usually smaller, and in an alloy it also counts how the atoms share the space.", "Our own script averages the atoms' charges, and gives any maximum of the density on a bond between two like atoms of a non-metal or metalloid to those atoms."], "caution": "The crystal's structure or ground state is in some doubt; see the notes after the results.", "structure": {"cell": {"a": 4.306, "b": 5.7, "c": 13.902}, "sites": [["Cs", "2a", 0, 0, 0], ["Cs", "2b", 0.5, 0, 0.3058], ["In", "2a", 0, 0, 0.6968], ["As", "2b", 0.5, 0, 0.5796]], "relaxed_in": "r²SCAN+rVV10", "starting_structure": "a calculated one from the Alexandria database"}, "values": {"mean_charges_e": {"Cs": 0.68, "In": -0.08, "As": -1.27}, "mean_basin_volumes_Å3": {"Cs": 43.0, "In": 40.7, "As": 43.9}}, "ground_state": {"method": "r²SCAN+rVV10", "program": "our DFT code", "energy_above_hull_meV_per_atom": 85, "magnetic_order": "none"}, "notes_on_the_results": {"notes": ["The remaining notes are on the crystal's structure and ground state.", "In r²SCAN+rVV10, a gap as narrow as this crystal's is often half the real one, or less."]}, "run_times": {"this_property": ["Our DFT code, r²SCAN+rVV10 single point with Bader charges (4 atoms, 240 k-points): 11 s on 4 vCPUs (AMD EPYC)."]}}